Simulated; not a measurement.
{"step": "cyclo[CCH(O)CH2CH2CCHCH2CH2]* → cyclo[CCCH2CH2CCH(O)CH2CH2]* + H*", "face": "Ir(100)", "about": "Part of a network of reactions for the thermal atomic layer deposition of Ir on itself. The slab was cut from the crystal at rev-vdW-DF2's lattice (a = 3.859 Å), and is 7.7 Å thick, with its lowest 60% of atoms held. In rev-vdW-DF2 its surface energy is 22% above that of the lowest face that was tried, (111). In rev-vdW-DF2's tests of this slab with Cl, CO and an adatom, a finer k-mesh than the energies' moved an energy of adsorption by up to 0.009 eV (0.5%), a wider cell (where the site was the same) by 0.02 eV (0.9%), and more held layers by 0.06 eV (3.3%), where the percentages are of those energies' mean size. This face is as it was cut. A real clean Ir(100) takes on a denser, nearly hexagonal top layer, which many adsorbates undo, and which wasn't calculated.", "method": "Plane-wave PAW DFT in our DFT code. rev-vdW-DF2 made the structures and vibrations, from starts that learned potentials proposed, and r²SCAN+rVV10, optB88-vdW and RPBE are single points on those structures. optB88-vdW is close kin to rev-vdW-DF2, so their agreement shows little, and RPBE has no dispersion, so it binds large fragments too weakly. A star marks what is adsorbed. Each fragment is alone in its cell on a clean face, where a film that grows is crowded and rough. Energies are electronic, with no zero-point energy unless they say so. The slab is Ir80, with its lowest 48 atoms held, in a cell of 1.19 nm² by 25 Å, with a dipole correction. Its k-mesh is 2×2 shifted for structures and 3×3 shifted for energies, which are extrapolated from a Gaussian smearing of 0.2 eV. Each energy had a search for lower electronic states. rev-vdW-DF2's also tested for a magnet, and the other methods have spin only where it found one. Wavenumbers are with the slab held still, so by the reduced mass the stretch of a bond to one of its atoms is too low, by up to about half where that atom is much the lighter. Reactants and products are each at their lowest found, and apart, from runs that aren't among those timed here. Atoms count as bonded within 1.22 times the sum of their covalent radii plus 0.1 Å, and hollows of different stacking aren't told apart.", "search": "The learned potential PET-MAD began 18 scans and 40 guesses with the bonds half made, and refined the lowest, which it also tried at 24 other places. Another learned potential climbed from 32 copies of the lowest tops. DFT tried 1 of the lowest paths, and a lower one may exist. Moves between sites and conformers are taken to be faster than the step. One calculator jumped between all these structures, which is the likely cause of any warning on its trajectory's energy.", "known_errors": ["Against 15 barriers of small molecules on Ru, Rh, Ir and NiAl, derived from measurements (three are those of functionals that match molecular beams, one of them RPBE), the mean absolute error was 0.41 eV (46% of the mean size) in rev-vdW-DF2, 0.50 (55%) in r²SCAN+rVV10, 0.35 (39%) in optB88-vdW and 0.16 (18%) in RPBE. On average rev-vdW-DF2 put the 7 from the gas 0.56 eV (77%) too low, the 5 splittings on the surface 0.29 eV (31%) too low and the 3 recombinations 0.28 eV (22%) too high. In rev-vdW-DF2, 29 differences between them of over 0.2 eV (0.87 on average) were 58% off, and 86% had the right sign. So rev-vdW-DF2 missed our pass mark (0.2 eV and 25%, with differences under 50% off and 85% right in sign). RPBE met it. Trends between faces are barely tested. No measured case had a halogen, a precursor or a large ligand, or was on Mo or a silicide.", "A random 162 steps were searched again on PET-MAD alone, about three times as hard and from another seed. In rev-vdW-DF2 its top was over 0.1 eV lower (about 14% of a typical barrier) in 24, and that much higher in 11. Only 10 of the lower ones were converged saddles that lead to the products, and those were at most 0.5 eV lower.", "As a test of the program alone, VASP made r²SCAN+rVV10 single points on the same structures for 1099 steps of smaller fragments without spin. Its barriers differed from our DFT code's by a mean 0.004 eV (0.6% of their mean size), and by at most 0.03."], "outcome": "The top is a saddle that was converged on DFT's forces, with a negative curvature along its mode. DFT relaxations from its two sides gave the structures before and after it. Those could stop at 0.05 eV/Å, so either may be a shelf and no true minimum.", "top_above_the_reactants_eV": {"rev-vdW-DF2": 0.26, "r²SCAN+rVV10": 0.16, "optB88-vdW": 0.34, "RPBE": 0.27, "range": "0.18 eV, 70% of their mean size (0.18 eV without RPBE)"}, "reaction_energy_eV": {"rev-vdW-DF2": -0.48, "r²SCAN+rVV10": -0.64, "optB88-vdW": -0.42, "RPBE": -0.46, "range": "0.22 eV, 44% of their mean size (0.22 eV without RPBE)", "signs": "agree"}, "rates": {"about": "By transition-state theory, at kT/h over the highest in free energy of the top and the two sides, with no tunnelling, diffusion or count of equivalent paths. Where two fragments meet, a constant is per site, and is to be multiplied by both coverages. The adsorbate's atoms vibrate harmonically on a rigid slab, with imaginary modes and those under 50 cm⁻¹ raised to that, which understates the entropy of what is loosely bound.", "°C": [200, 300, 400], "forward": {"rev-vdW-DF2_zero_point_change_to_the_top_eV": -0.14, "rev-vdW-DF2_prefactor_over_the_top_at_300_°C_per_s": "8.1e+12", "log10_rate_constant_per_s": {"rev-vdW-DF2": [11.6, 11.9, 12.1], "r²SCAN+rVV10": [12.6, 12.7, 12.8], "optB88-vdW": [10.7, 11.2, 11.5], "RPBE": [11.4, 11.7, 11.9], "range": [1.9, 1.5, 1.3], "range_without_RPBE": [1.9, 1.5, 1.3]}}, "backward": {"rev-vdW-DF2_zero_point_change_to_the_top_eV": -0.04, "rev-vdW-DF2_prefactor_over_the_top_at_300_°C_per_s": "7.4e+12", "log10_rate_constant_per_s": {"rev-vdW-DF2": [5.4, 6.7, 7.7], "r²SCAN+rVV10": [4.6, 6.1, 7.1], "optB88-vdW": [5.2, 6.6, 7.5], "RPBE": [5.4, 6.7, 7.7], "range": [0.8, 0.6, 0.6], "range_without_RPBE": [0.8, 0.6, 0.6]}}}, "in_rev-vdW-DF2": {"apart": {"cyclo[CCH(O)CH2CH2CCHCH2CH2]*": "O to 2 Ir; C to 2 Ir (×2); C to 1 Ir", "H*": "H to 2 Ir", "cyclo[CCCH2CH2CCH(O)CH2CH2]*": "O to 2 Ir; C to 2 Ir (×3)"}, "along_the_path": {"before": {"eV_against_the_top_on_the_structures_mesh": -0.19, "parting_C11–H12_Å": 1.13, "bonded": "O to 2 Ir; C to 2 Ir (×2); C to 1 Ir"}, "top": {"eV_against_the_top_on_the_structures_mesh": 0.0, "parting_C11–H12_Å": 1.49, "bonded": "O to 2 Ir; C to 2 Ir (×3); H to 2 Ir"}, "after": {"eV_against_the_top_on_the_structures_mesh": -0.31, "parting_C11–H12_Å": 2.48, "bonded": "O to 2 Ir; C to 2 Ir (×3); H to 1 Ir"}}, "at_the_top": {"bonds_to_the_slab_Å": {"O1–Ir(s)": [2.08, 2.13], "C4–Ir(s)": [2.05, 2.13], "C11–Ir(s)": [2.18, 2.18], "H12–Ir(s)": [1.84, 1.93], "C13–Ir(s)": [2.07, 2.11]}, "own_bonds_Å": {"O1–C2": 1.44, "C2–C4": 1.51, "C4–C5": 1.54, "C5–C8": 1.54, "C8–C11": 1.52, "C11–C13": 1.45, "C13–C14": 1.53, "C2–C17": 1.56, "C14–C17": 1.57}, "bader_charge_e": -0.84, "bader_charges_e": {"O1": -0.94, "C2": 0.48, "C4": -0.22, "C5": 0.03, "C8": 0.05, "C11": -0.23, "C13": -0.21, "C14": 0.03, "C17": 0.02}, "work_function_eV": {"clean": 5.81, "with_it": 4.58}, "d_band_centre_of_the_bonded_atoms_when_clean_eV": -2.02, "largest_move_of_a_slab_atom_Å": 0.23, "wavenumbers_cm-1": "745i 143 178 189 233 251 278 296 325 358 378 423 467 490 502 571 611 658 707 712 751 788 800 858 895 919 948 976 1004 1025 1053 1071 1139 1152 1183 1184 1209 1240 1245 1254 1280 1289 1301 1316 1392 1398 1414 1442 2790 2856 2892 2924 2932 2947 2950 2987 2994", "structure_Å": "O1 0.00 0.00 1.60; C2 0.00 -1.16 2.45; H3 -0.84 -0.97 3.16; C4 -0.28 -2.44 1.71; C5 -0.40 -3.63 2.67; H6 -0.89 -3.32 3.61; H7 -1.06 -4.40 2.22; C8 0.97 -4.28 2.93; H9 1.46 -3.88 3.83; H10 0.85 -5.37 3.09; C11 1.84 -4.03 1.72; H12 2.72 -5.16 1.30; C13 2.69 -2.85 1.66; C14 2.65 -1.80 2.77; H15 3.24 -0.94 2.40; H16 3.21 -2.19 3.64; C17 1.29 -1.25 3.32; H18 0.99 -1.83 4.21; H19 1.48 -0.23 3.69; Ir(s) 1.39 0.09 0.04; Ir(s) -1.48 0.13 0.07; Ir(s) 1.19 -2.62 0.19; Ir(s) -1.45 -2.61 0.03; Ir(s) 1.36 -5.40 0.09; Ir(s) 4.11 -5.39 -0.01; Ir(s) 4.02 -2.66 0.09"}}, "run_times": ["a search for a fragment's poses with the learned potential PET-MAD (99 atoms): 908 s on 16 vCPUs (AMD EPYC).", "a search for a step's saddles with the learned potential PET-MAD (99 atoms): 1,109 s on 16 vCPUs (AMD EPYC).", "rev-vdW-DF2 search for a saddle and its ends in our DFT code, with the learned potential PET-MAD choosing the steps (99 atoms): 2,045 s on 16 vCPUs (Intel Xeon).", "rev-vdW-DF2 relaxation of a slab in our DFT code (80 atoms): 58 s on 16 vCPUs (Intel Xeon).", "rev-vdW-DF2 single point on a slab in our DFT code, with a search for lower electronic states, 3 runs (80 to 99 atoms): 29 to 641 s each on 16 vCPUs (AMD EPYC).", "r²SCAN+rVV10 single point on a slab in our DFT code, with a search for lower electronic states, 2 runs (80 to 99 atoms): 193 to 244 s each on 16 vCPUs (AMD EPYC).", "optB88-vdW single point on a slab in our DFT code, with a search for lower electronic states, 2 runs (80 to 99 atoms): 49 to 102 s each on 16 vCPUs (AMD EPYC).", "RPBE single point on a slab in our DFT code, with a search for lower electronic states, 2 runs (80 to 99 atoms): 56 to 91 s each on 16 vCPUs (AMD EPYC, Intel Xeon).", "searches for saddles and their ends with a learned potential, and not DFT (99 atoms): 22 s on one shared H100.", "rev-vdW-DF2 force constants of an adsorbate by finite differences in our DFT code, 4 runs (99 atoms): 711 to 2,493 s each on 16 vCPUs (AMD EPYC, Intel Xeon)."]}